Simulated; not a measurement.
{"title": "HBr turning NH₂ into NH₃, on bare AlN(10-10) (after 2 HBr)", "sort": "an anion's removal by an acid", "process": "chemical etching, by neutral molecules or atoms in a vacuum, with no ions, light or solvent", "equation": "*Al + *NH₂ + HBr(g) → *Al–Br + NH₃(g)", "notation": "A star marks an atom that is bound to the rest of the solid, a dot a dangling bond, and (g) one molecule or atom in the gas. A cation is written with every halogen that touches it, shared ones included, and without its other anions, so that isn't its valence.", "surface": "bare AlN(10-10). The surface had already been through *Al + *N + HBr(g) → *Al–Br + *N–H. Then came *Al + *NH + HBr(g) → *Al–Br + *NH–H. Each earlier step gave the lowest such product that a search found, whatever its barrier.", "molecules": ["HBr, hydrogen bromide"], "series": [{"series": "A molecule parts over two of the surface's atoms (the etchant: HBr; the proton's relay: none; the earlier steps: 2 × HBr on one anion; the atoms to which its halves are drawn: a cation and NH₂)", "what_changes": "the surface and its site", "here": "bare AlN(10-10); Al and NH₂"}, {"series": "A molecule parts over two of the surface's atoms (the etchant: HX; the proton's relay: none; the surface: bare AlN(10-10); the earlier steps: 2 × HX on one N; the atoms to which its halves are drawn: Al and NH₂)", "what_changes": "the halogen X", "here": "Br"}], "method": {"slab": "The slab was cut from the bulk crystal, with 4 bilayers and a bare, relaxed back. The lowest 2 are held. For this record DFT relaxed all but the 48 held atoms of the slab's 100 (Al₄₈N₄₈H₂Br₂), in a periodic cell of 10.56 by 9.95 Å at 118° (0.93 nm²) that is 27.5 Å high. The cell's sides and the held atoms' places were set beforehand, with our DFT code, another plane-wave PAW code.", "dft": "Plane-wave PAW DFT in VASP 6.6.1, with a cutoff of 500 eV, the Γ point alone, Gaussian smearing of 0.01 eV and a dipole correction. Each gas is one molecule in a box, at the same cutoff. The PAW datasets are VASP's Al, Br_GW, H_GW and N_GW_new, whose projectors are applied in real space on slabs. Structures were converged on r²SCAN+rVV10's own forces, to 0.03 eV/Å unless a doubt says otherwise, by our optimiser, in which a learned potential only chooses the next point. Each energy is then a single point from a fresh start, with its total moment held at a whole number. Where a closed shell on a slab had orbitals that polarise easily, or a narrow gap, a start with opposed moments was tried too, and a triplet if that won, if the gap was narrow or, in r²SCAN+rVV10, if one atom had filled and empty levels close together. A molecule with a small gap was tried at other total moments. Other methods began from r²SCAN+rVV10's moments, and on a slab kept an open shell's total. The lowest state is given, and that search can miss a lower one. The values in HSE06-D3(BJ), rev-vdW-DF2 and RPBE are such single points on r²SCAN+rVV10's structures, and not those methods' own minima or saddles. RPBE has no dispersion term, so can put a state that dispersion binds, as it does a large adsorbed molecule, far too high. Short launches in RPBE start each run, seed its spins, and print the charges of r²SCAN+rVV10's orbitals, which they then hold still. Their energies and forces, of which VASP can warn, aren't used. HSE06's exact exchange is on VASP's coarser grid (PRECFOCK = Fast), which by an estimate puts about 1% of such cases off by 0.02 to 0.05 eV, or over 10% of a small value.", "search": "Paths were searched with the potential PET-MAD (PET-MAD-S 1.6, learned from r²SCAN without spin), with D3(BJ) added. From 4 choices of reacting atoms it relaxed 286 poses with the bonds half made, tried to climb from 4 of them to saddles, and drove the bonds from 78 other starts, and found 2 paths, repeats included. The choices were of these sorts: over two bonded atoms; over two atoms that aren't bonded. One of the lowest paths was then tried in DFT. A path, or another reaction altogether, may exist. Beside those counts, a second search from 24 new starts, with another learned potential, offered DFT no further path. The lowest product was also sought by a second search, from new starts.", "zero_point_terms": "They are harmonic, from the vibrations of 16 atoms at and around the reacting bonds, with all the others held. DFT's are from central differences of 0.03 Å, which soften the turning of an X–H, so that a free H₂'s or HF's reads up to about 200i cm⁻¹. "}, "known_errors": ["This sort of step hasn't been checked against measurements. Where 17 saddles from the same search were set against experiments, mostly for small molecules on silicon and metals, r²SCAN+rVV10's energy from the gas was off by 0.38 eV on average (70% of their mean size), and too low in 16. These checks, and any counts of repeated searches, are from calculations in our DFT code, another code. The quickest 26 of 28 steps that were searched afresh in both codes had the same sort of outcome, though in one a search found only a part of the path. Their r²SCAN+rVV10 barriers and other energies differed by a mean 0.018 eV (under 2%), and by at most 0.05 eV but for two reaction energies (0.13 and 0.28 eV), whose searches probably found different products. The other 2 weren't compared.", "In a random 44 steps with a whole barrier, a harder search from another seed moved that by a mean 0.04 eV (3%), and lowered no highest saddle by over 0.05 eV, but in two it found only a barrier 0.3 or 0.5 eV (5 or 48%) higher. Of eight with a partial or stray path, it lowered one by 1.05 eV (75% of those barriers' mean). Of 11 with no barrier, it gave a saddle in one. ", "Energies are electronic ones, extrapolated to no smearing, with no zero-point, thermal or entropy terms and no spin–orbit coupling. They hold for this slab and coverage, and the slab's size wasn't varied for this case.", "A surface that earlier steps prepared may not be in its lowest form. "], "doubts": ["Some of these results are doubtful; see the notes after them."], "reacting_bonds": {"mechanism_searched": "The molecule's Br goes to Al. Its H goes to NH₂, which leaves as NH₃.", "where_the_product's_search_began": "over two atoms that aren't bonded", "bonds_to_form": ["Al87–Br101", "N91–H102"], "bonds_to_break": ["Br101–H102"], "bonds_free_to_break_or_stay": ["N91–Al74", "N91–Al76"]}, "outcome": "No path for this step was found, so the barrier is unknown. The search ended thus: “It reacted in another way first.” The product is the lowest that a separate search with the potential found, relaxed by DFT. That was the first search's, and a lower one was then found.", "values": [{"quantity": "barrier", "definition": "No path was found.", "eV": null}, {"quantity": "adsorption energy", "definition": "The energy of the adsorbed complex less that of the reactants apart. It's negative where the gas binds, before it reacts. Only places near the reacting sites were searched.", "eV": {"r²SCAN+rVV10": -0.93, "HSE06-D3(BJ)": -0.99, "rev-vdW-DF2": -0.87, "RPBE": -0.35}, "agreement": "The slab's 3 methods with dispersion agree on the sign, and span 0.12 eV, or 13% of r²SCAN+rVV10's value. RPBE, without dispersion, has the same sign as r²SCAN+rVV10.", "zero_point_term_to_add_eV": {"r²SCAN+rVV10": 0.02}}, {"quantity": "reaction energy", "definition": "The energy of the products apart less that of the reactants apart. It's negative where the step releases energy.", "eV": {"r²SCAN+rVV10": 0.87, "HSE06-D3(BJ)": 0.69, "rev-vdW-DF2": 0.7, "RPBE": 0.85}, "agreement": "The slab's 3 methods with dispersion agree on the sign, and span 0.18 eV, or 21% of r²SCAN+rVV10's value. RPBE, without dispersion, has the same sign as r²SCAN+rVV10.", "zero_point_term_to_add_eV": {"r²SCAN+rVV10": 0.04}}, {"quantity": "reaction energy to the lowest product found", "definition": "The same equation's energy, to the lowest product of a separate search over sites and conformers, which a learned potential proposed and DFT relaxed. No path to that product was calculated. This case's series take this value. Its route or site: over two atoms that aren't bonded. In it Al74 is bonded to N96, N80, N67 and Br97; Al76 is bonded to N93, N82, N69 and Br97; Al87 is bonded to N93, N81, N83 and Br101; Br101 is bonded to Al87 and Al85. The lowest product also has Al74–Br97 and Al76–Br97 formed, which its energy includes.", "eV": {"r²SCAN+rVV10": 0.66, "HSE06-D3(BJ)": 0.46, "rev-vdW-DF2": 0.54, "RPBE": 0.66}, "agreement": "The slab's 3 methods with dispersion agree on the sign, and span 0.20 eV, or 30% of r²SCAN+rVV10's value. RPBE, without dispersion, has the same sign as r²SCAN+rVV10."}], "states": {"about": "All of these are r²SCAN+rVV10's, unless a key names another method. An atom's number is its place in the cell, and a bonded neighbour is any atom within about 1.3 times the sum of the covalent radii, which at a saddle can be a mere contact. Energies count from the surface before the step, with any arriving gas far away. Stiff vibrations are the harmonic ones above 1300 cm⁻¹, of the atoms around the reacting bonds alone. A slab's gap and edges are those of the whole thin slab at its k-points, surface states and underside included, so they aren't the material's own. Where a molecule has no bound empty level, its LUMO is a state of its box. The dipole is the whole cell's, and is positive where its positive end is on top. Bader's charges are from VASP's smooth valence density, in basins that critic2 found, and in tests lay up to 0.23 e from those of our DFT code (about 6% of Si's, and 10% of H's). ", "in_order": [{"state": "the surface before the step", "is": "a minimum", "lengths_Å": {"N91–Al74": 1.89, "N91–Al76": 1.89}, "stiff_vibrations_per_cm": [1592, 3220, 3406], "bonded_neighbours_Å": {"Al74": "N96 1.81, N91 1.89, N80 1.90, N67 1.91", "Al76": "N93 1.81, N91 1.89, N82 1.90, N69 1.91", "Al87": "N93 1.77, N81 1.82, N83 1.85", "N91": "H98 1.02, H100 1.03, Al74 1.89, Al76 1.89"}, "bader_charges_e": {"Al74": 2.41, "Al76": 2.41, "Al87": 2.35, "N91": -1.74}, "gap_eV": {"r²SCAN+rVV10": 3.21, "HSE06-D3(BJ)": 3.98}, "band_edges_from_the_vacuum_eV": {"r²SCAN+rVV10": {"highest_filled": -6.79, "lowest_empty": -3.58}, "HSE06-D3(BJ)": {"highest_filled": -7.35, "lowest_empty": -3.37}}, "dipole_e_Å": -0.49}, {"state": "the arriving gas", "is": "a molecule of HBr", "lengths_Å": {"Br101–H102": 1.42}, "stiff_vibrations_per_cm": [2650], "bonded_neighbours_Å": {"Br101": "H102 1.42", "H102": "Br101 1.42"}, "bader_charges_e": {"Br101": -0.13, "H102": 0.13}, "homo_lumo_gap_eV": {"r²SCAN+rVV10": 6.77, "HSE06-D3(BJ)": 7.31}}, {"state": "the adsorbed complex", "is": "a minimum off the path, the lowest that was found with the gas whole, which may lie at another site", "energy_eV": -0.93, "lengths_Å": {"Br101–H102": 1.55, "Br101–Al89": 2.53, "H102–Br99": 1.91}, "stiff_vibrations_per_cm": [1445, 1589, 3328, 3416], "bonded_neighbours_Å": {"Al89": "N95 1.78, N83 1.87, N80 1.89, Br101 2.53", "Br99": "Al86 2.42", "Br101": "H102 1.55, Al89 2.53", "H102": "Br101 1.55"}, "bader_charges_e": {"Al89": 2.38, "Br99": -0.65, "Br101": -0.42, "H102": 0.27, "sum over the atoms from the gas": -0.15}, "gap_eV": {"r²SCAN+rVV10": 3.01, "HSE06-D3(BJ)": 3.77}, "dipole_e_Å": -0.24, "other_bonds_since_the_reactants": "Al89–Br101 formed"}, {"state": "the surface after the step", "is": "a minimum", "lengths_Å": {"Al87–Br101": 2.48}, "bonded_neighbours_Å": {"Al74": "N96 1.77, N67 1.88, N80 1.89, Br99 2.44", "Al76": "N93 1.77, N69 1.87, N82 1.89, Br99 2.44", "Al87": "N93 1.81, N81 1.87, N83 1.93, Br101 2.48", "Br101": "Al87 2.48, Al85 2.67"}, "bader_charges_e": {"Al74": 2.38, "Al76": 2.38, "Al87": 2.38, "Br101": -0.8}, "gap_eV": {"r²SCAN+rVV10": 2.88, "HSE06-D3(BJ)": 3.63}, "band_edges_from_the_vacuum_eV": {"r²SCAN+rVV10": {"highest_filled": -6.3, "lowest_empty": -3.42}, "HSE06-D3(BJ)": {"highest_filled": -6.85, "lowest_empty": -3.22}}, "dipole_e_Å": -0.4, "other_bonds_since_the_reactants": "Al74–Br99, Al76–Br99, Al85–Br101 and Al90–Br97 formed, and Al86–Br99 parted"}, {"state": "the leaving gas", "is": "a molecule of NH₃", "lengths_Å": {"N91–H102": 1.01}, "stiff_vibrations_per_cm": [1662, 1662, 3443, 3565, 3565], "bonded_neighbours_Å": {"N91": "H102 1.01, H98 1.01, H100 1.01", "H102": "N91 1.01"}, "bader_charges_e": {"N91": -1.2, "H102": 0.39}, "homo_lumo_gap_eV": {"r²SCAN+rVV10": 6.21, "HSE06-D3(BJ)": 6.76}}]}, "structures": {"about": "Positions in Å of the reacting groups and the atoms that hold them, with the vacuum along +z. The minima and saddles are r²SCAN+rVV10's. The slab is periodic in its plane, so two bonded atoms may be printed a cell apart.", "the surface before the step": "N67 -4.40 8.28 12.24; N69 -1.70 9.73 12.24; Al74 -4.75 8.81 14.05; Al76 -1.93 10.31 14.05; N80 -5.57 10.52 14.02; N81 -0.48 7.48 14.02; N82 -2.91 11.95 14.02; N83 2.23 8.97 14.04; Al85 -1.67 6.42 15.02; Al87 0.50 8.88 14.68; N91 -3.16 9.22 14.98; N93 -0.32 10.44 14.85; N96 -5.76 7.53 14.85; H98 -2.74 8.43 15.47; Br99 -4.35 11.46 17.16; H100 -3.46 9.77 15.80", "the surface after the step": "N67 -4.40 8.29 12.24; N69 -1.70 9.72 12.24; Al74 -4.85 8.74 14.00; Al76 -1.82 10.35 14.00; N80 -5.57 10.48 14.01; N81 -0.52 7.47 13.99; N82 -2.87 11.92 14.01; N83 2.19 8.92 14.07; Al85 -1.71 6.50 15.14; Al87 0.46 8.78 14.90; N93 -0.27 10.43 14.84; N96 -5.78 7.49 14.84; Br99 -3.12 9.14 15.68; Br101 -0.17 7.63 17.00"}, "notes_on_the_results": {"doubts": ["One of the potential's lowest adsorbed complexes reacted as DFT relaxed it, by this step or another, so there may be a way with no barrier."]}, "run_times": ["search for the lowest product with the learned potential PET-MAD and D3(BJ), 3 runs (98 to 102 atoms): 168 to 257 s each on 16 vCPUs (AMD EPYC).", "r²SCAN+rVV10 relaxation in VASP, with the learned potential PET-MAD choosing the steps (96 atoms): 227 s on 16 vCPUs (AMD EPYC).", "r²SCAN+rVV10 single point in VASP, after a rough start in RPBE, 20 runs (96 to 102 atoms): 139 to 341 s each on 32 vCPUs (AMD EPYC, Intel Xeon).", "r²SCAN+rVV10 relaxation of a molecule in VASP, with the learned potential PET-MAD choosing the steps, 3 runs (2 to 4 atoms): 61 to 109 s each on 8 vCPUs (AMD EPYC).", "r²SCAN+rVV10 single point of a molecule in VASP, after a rough start in RPBE, 3 runs (2 to 4 atoms): 95 to 113 s each on 8 vCPUs (AMD EPYC, Intel Xeon).", "r²SCAN+rVV10 relaxation in VASP, with the learned potential PET-MAD choosing the steps, 19 runs (98 to 102 atoms): 142 to 576 s each on 32 vCPUs (AMD EPYC, Intel Xeon).", "relaxations with the learned potential PET-MAD and D3(BJ), 2 runs (98 to 100 atoms): 129 to 136 s each on 8 vCPUs (AMD EPYC, Intel Xeon).", "search for the step's paths with the learned potential PET-MAD and D3(BJ), 2 runs (102 atoms): 2,531 to 10,682 s each on 16 vCPUs (AMD EPYC, Intel Xeon).", "starts for a second search with the learned potential PET-MAD and D3(BJ), 2 runs (102 atoms): 121 to 207 s each on 8 vCPUs (AMD EPYC, Intel Xeon).", "searches for saddles and their ends with a learned potential, and not DFT, 2 runs (102 atoms): 100 to 142 s each on one shared H100.", "first guesses at the step's saddles with the learned potential PET-MAD and D3(BJ) (102 atoms): 178 s on 16 vCPUs (AMD EPYC).", "relaxations with a learned potential, and not DFT (98 atoms): 42 s on one shared H100.", "checks of the proposed structures with the learned potential PET-MAD and D3(BJ) (102 atoms): 33 s on 8 vCPUs (Intel Xeon).", "rev-vdW-DF2 single point in VASP, after a rough start in RPBE, 7 runs (98 to 102 atoms): 96 to 146 s each on 16 vCPUs (AMD EPYC, Intel Xeon).", "RPBE single point in VASP, after a rough start in RPBE, 7 runs (98 to 102 atoms): 62 to 160 s each on 16 vCPUs (AMD EPYC, Intel Xeon).", "HSE06-D3(BJ) single point in VASP, after a rough start in RPBE, 7 runs (98 to 102 atoms): 285 to 399 s each on 32 vCPUs (AMD EPYC, Intel Xeon).", "rev-vdW-DF2 single point of a molecule in VASP, after a rough start in RPBE, 2 runs (2 to 4 atoms): 32 to 33 s each on 8 vCPUs (AMD EPYC).", "RPBE single point of a molecule in VASP, after a rough start in RPBE, 2 runs (2 to 4 atoms): 15 to 18 s each on 8 vCPUs (AMD EPYC).", "HSE06-D3(BJ) single point of a molecule in VASP, after a rough start in RPBE, 2 runs (2 to 4 atoms): 23 to 27 s each on 8 vCPUs (AMD EPYC).", "r²SCAN+rVV10 force constants by finite differences in VASP, 5 runs (98 to 102 atoms): 2,485 to 4,500 s each on 32 vCPUs (AMD EPYC, Intel Xeon).", "r²SCAN+rVV10 force constants by finite differences in VASP, 2 runs (2 to 4 atoms): 238 to 451 s each on 8 vCPUs (AMD EPYC).", "r²SCAN+rVV10 search for saddles and their ends in VASP, with the learned potential PET-MAD choosing the steps (102 atoms): 5,035 s on 32 vCPUs (AMD EPYC)."]}